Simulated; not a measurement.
{"pair": "Ar–Mo", "atomic_numbers": [18, 42], "series": ["Short-range repulsion between Ar and another atom", "Short-range repulsion between Mo and another atom"], "about": "The energy of two neutral atoms as they're pushed together, over that of the separate atoms in the same method. It sets how an ion scatters and slows in plasma etching, sputtering and implantation. Each value is that of the lowest electronic state found with the nuclei at rest. A real collision can be too fast to stay in that state, and can eject electrons, and in a solid the neighbours change the last few eV.", "method": "All-electron calculations in PySCF, spin-unrestricted, with scalar relativity (spin-free X2C), Gaussian nuclei, density fitting and no spin–orbit coupling. The basis is Dyall's uncontracted all-electron triple-zeta one, to which we added even-tempered diffuse functions, and d and f functions in its gaps. It has no counterpoise correction. Of the functionals, r²SCAN is the main one, and only ωB97M-V has a term for dispersion.", "search": "At each distance r²SCAN searched the spins and the numbers of filled σ, π, δ and φ orbitals, in the like double-zeta basis, with real orbitals and the symmetry C2v. It moved one electron at a time, tried the neighbouring distances' configurations and orbitals, and tried opposite spins on the two atoms. The other methods ranked up to twelve of its configurations within 2 eV of its lowest, in that basis. Its own lowest few and each of theirs were then run in the triple-zeta basis, where each method gives its lowest. They all start from r²SCAN's orbitals, so they can miss a state that it puts higher or lacks, as where Hartree–Fock would part the two spins further, or slide into another of the same symmetry. No solution's stability was tested, so one may be a saddle point, and too high. For each free atom, up to eight within 2 eV were run in every method. A d-block atom was also run from every high-spin filling of its s and d orbitals, and of their hybrids. Under about 100 eV, Hartree–Fock then made a like search of its own for the pair, and gives the lower of its two results. MP2 and CCSD(T) weren't run on that search's states.", "correlated_methods": "CCSD(T) is unrestricted MP2 in the triple-zeta basis, plus the difference between CCSD(T) and MP2 in the double-zeta one, without its highest empty orbitals. For the pair it's the lowest over the configurations that are lowest in r²SCAN, ωB97M-V or MP2. A run with an amplitude over 0.6 has broken down, and isn't counted, for the pair or for an atom. CCSD(T) also needs the same Hartree–Fock determinant in both bases. So under 100 eV it isn't given where a jump in the difference between their MP2 correlation energies suggests otherwise, as at about 0.2% of points. MP2 and CCSD(T) correlate the outer 22 of the 60 electrons, and are given only at distances where a gap still lies between those and the rest. In MP2 tests of four heavy pairs that freeze shallow shells, that raised the repulsion by up to 4% at 20 to 110 eV, and by up to 16% at a few eV.", "formulas": "ZBL, Kr–C and Molière aren't calculations of this pair. They're the general screened Coulomb formulas that simulators of sputtering and implantation use, with the last two on Firsov's screening length, as in SDTrimSP's manual (Mutzke et al., report IPP 2019-02).", "numerical_checks": "A sample of 89 pairs was searched again, about twice as widely. Atoms with open d shells are the hardest to search, and there is one such atom in 39 of those pairs, and two in 14. Of the sample's 1845 distances, the second search was over 0.05 eV lower at 5 (at worst by 0.08 eV, for Mg–La at 2.2 Å, or 4% of its energy of 2.11 eV), and the first at 4 (at worst by 0.12 eV, for Br–Zr at 2 Å, or 7.1% of its energy of -1.67 eV). At 24 test geometries of 12 pairs, a much finer grid, exact integrals on the same density, and dropping fewer nearly dependent functions each moved r²SCAN's repulsion by at most 0.004 eV, and at most 0.7%.", "lab_check": "This sort of pair hasn't been checked against measurements, which we have only for pairs of noble gases. Pairs of noble gases missed our check against 26 curves of 14 pairs, which were fitted to the scattering of fast beams between 1954 and 1974, and mostly come from one review (Leonas, Sov. Phys. Usp. 15, 266 (1973)). At the middles of those curves, from 0.4 to 78 eV, r²SCAN's closest approach is off by a mean 5.4% (the mark was 5%, the signed mean is +3.7% and the worst 13%), CCSD(T)'s by 5.4% and the ZBL formula's by 9.7%. In its changes between pairs, of a mean 0.61 Å, r²SCAN is off by 21% (the mark was a third), with the right sign in 219 of the 222 over 0.1 Å.", "free_atoms_in_r²SCAN": {"Ar": {"spin": 0, "highest_filled_level_eV": -10.71}, "Mo": {"spin": 6, "highest_filled_level_eV": -4.82}}, "energies_eV": [{"distance_Å": 0.25, "r²SCAN": 8149.7, "LDA": 8130.5, "PBE0": 8145.8, "ωB97M-V": 8150.1, "Hartree–Fock": 8159.8, "ZBL": 8157.9, "Kr–C": 8095.4, "Molière": 8061.2}, {"distance_Å": 0.3, "r²SCAN": 5380.5, "LDA": 5363.7, "PBE0": 5377.6, "ωB97M-V": 5381.4, "Hartree–Fock": 5390.6, "ZBL": 5311.2, "Kr–C": 5313.7, "Molière": 5465.9}, {"distance_Å": 0.35, "r²SCAN": 3753.9, "LDA": 3738.2, "PBE0": 3751.4, "ωB97M-V": 3754.2, "Hartree–Fock": 3766.1, "MP2": 3760.8, "CCSD(T)": 3761.4, "ZBL": 3607.6, "Kr–C": 3631.1, "Molière": 3879.4}, {"distance_Å": 0.4, "r²SCAN": 2620.4, "LDA": 2608.5, "PBE0": 2618.3, "ωB97M-V": 2620.3, "Hartree–Fock": 2627.5, "MP2": 2623.9, "CCSD(T)": 2624.3, "ZBL": 2533.1, "Kr–C": 2558.4, "Molière": 2843.9}, {"distance_Å": 0.45, "r²SCAN": 1868.8, "LDA": 1859.0, "PBE0": 1867.3, "ωB97M-V": 1868.8, "Hartree–Fock": 1874.9, "MP2": 1870.9, "CCSD(T)": 1871.4, "ZBL": 1826.8, "Kr–C": 1847.4, "Molière": 2134.3}, {"distance_Å": 0.5, "r²SCAN": 1375.6, "LDA": 1367.1, "PBE0": 1374.6, "ωB97M-V": 1375.7, "Hartree–Fock": 1381.5, "MP2": 1377.2, "CCSD(T)": 1377.7, "ZBL": 1346.5, "Kr–C": 1361.3, "Molière": 1629.9}, {"distance_Å": 0.6, "r²SCAN": 799.8, "LDA": 792.5, "PBE0": 799.1, "ωB97M-V": 799.9, "Hartree–Fock": 806.1, "MP2": 800.4, "CCSD(T)": 801.6, "ZBL": 770.4, "Kr–C": 776.4, "Molière": 986.0}, {"distance_Å": 0.7, "r²SCAN": 492.3, "LDA": 486.2, "PBE0": 491.7, "ωB97M-V": 492.2, "Hartree–Fock": 498.8, "MP2": 492.8, "CCSD(T)": 493.9, "ZBL": 464.3, "Kr–C": 466.1, "Molière": 616.9}, {"distance_Å": 0.8, "r²SCAN": 309.7, "LDA": 304.7, "PBE0": 309.2, "ωB97M-V": 309.7, "Hartree–Fock": 315.7, "MP2": 310.4, "CCSD(T)": 311.3, "ZBL": 290.9, "Kr–C": 290.9, "Molière": 394.8}, {"distance_Å": 0.9, "r²SCAN": 193.5, "LDA": 189.0, "PBE0": 193.2, "ωB97M-V": 193.8, "Hartree–Fock": 200.3, "MP2": 193.4, "CCSD(T)": 194.7, "ZBL": 187.8, "Kr–C": 187.0, "Molière": 256.9}, {"distance_Å": 1.0, "r²SCAN": 124.0, "LDA": 120.1, "PBE0": 123.7, "ωB97M-V": 124.1, "Hartree–Fock": 130.3, "MP2": 123.6, "CCSD(T)": 124.9, "ZBL": 124.2, "Kr–C": 123.0, "Molière": 169.3}, {"distance_Å": 1.1, "r²SCAN": 82.48, "LDA": 79.3, "PBE0": 82.29, "ωB97M-V": 82.74, "Hartree–Fock": 87.66, "MP2": 82.29, "CCSD(T)": 83.31, "ZBL": 83.85, "Kr–C": 82.33, "Molière": 112.7}, {"distance_Å": 1.2, "r²SCAN": 55.8, "LDA": 52.79, "PBE0": 55.63, "ωB97M-V": 55.96, "Hartree–Fock": 60.71, "MP2": 55.26, "CCSD(T)": 56.29, "ZBL": 57.65, "Kr–C": 55.86, "Molière": 75.68}, {"distance_Å": 1.3, "r²SCAN": 38.04, "LDA": 35.28, "PBE0": 37.76, "ωB97M-V": 38.01, "Hartree–Fock": 42.41, "MP2": 37.61, "CCSD(T)": 38.34, "ZBL": 40.29, "Kr–C": 38.31, "Molière": 51.17}, {"distance_Å": 1.4, "r²SCAN": 26.06, "LDA": 23.58, "PBE0": 25.81, "ωB97M-V": 25.99, "Hartree–Fock": 30.04, "MP2": 25.64, "CCSD(T)": 26.27, "ZBL": 28.58, "Kr–C": 26.5, "Molière": 34.8}, {"distance_Å": 1.5, "r²SCAN": 17.95, "LDA": 15.72, "PBE0": 17.72, "ωB97M-V": 17.81, "Hartree–Fock": 21.45, "MP2": 17.54, "CCSD(T)": 18.05, "ZBL": 20.56, "Kr–C": 18.45, "Molière": 23.79}, {"distance_Å": 1.6, "r²SCAN": 12.42, "LDA": 10.43, "PBE0": 12.21, "ωB97M-V": 12.19, "Hartree–Fock": 15.42, "MP2": 12.04, "CCSD(T)": 12.4, "ZBL": 14.97, "Kr–C": 12.93, "Molière": 16.33}, {"distance_Å": 1.8, "r²SCAN": 6.152, "LDA": 4.578, "PBE0": 5.965, "ωB97M-V": 5.756, "Hartree–Fock": 7.963, "MP2": 6.08, "CCSD(T)": 5.974, "ZBL": 8.221, "Kr–C": 6.431, "Molière": 7.789}, {"distance_Å": 2.0, "r²SCAN": 3.223, "LDA": 2.182, "PBE0": 3.219, "ωB97M-V": 2.9, "Hartree–Fock": 4.09, "MP2": 3.173, "CCSD(T)": 3.121, "ZBL": 4.692, "Kr–C": 3.245, "Molière": 3.761}, {"distance_Å": 2.2, "r²SCAN": 1.606, "LDA": 1.077, "PBE0": 1.63, "ωB97M-V": 1.641, "Hartree–Fock": 2.192, "MP2": 1.574, "CCSD(T)": 1.625, "ZBL": 2.765, "Kr–C": 1.655, "Molière": 1.834}, {"distance_Å": 2.4, "r²SCAN": 0.823, "LDA": 0.448, "PBE0": 0.864, "ωB97M-V": 0.86, "Hartree–Fock": 1.248, "MP2": 0.811, "CCSD(T)": 0.837, "ZBL": 1.671, "Kr–C": 0.852, "Molière": 0.902}, {"distance_Å": 2.6, "r²SCAN": 0.433, "LDA": 0.16, "PBE0": 0.479, "ωB97M-V": 0.476, "Hartree–Fock": 0.755, "MP2": 0.432, "CCSD(T)": 0.446, "ZBL": 1.03, "Kr–C": 0.441, "Molière": 0.447}, {"distance_Å": 2.8, "r²SCAN": 0.23, "LDA": 0.028, "PBE0": 0.274, "ωB97M-V": 0.28, "Hartree–Fock": 0.48, "MP2": 0.233, "CCSD(T)": 0.241, "ZBL": 0.645, "Kr–C": 0.23, "Molière": 0.222}, {"distance_Å": 3.0, "r²SCAN": 0.119, "LDA": -0.031, "PBE0": 0.159, "ωB97M-V": 0.175, "Hartree–Fock": 0.314, "MP2": 0.122, "CCSD(T)": 0.128, "ZBL": 0.409, "Kr–C": 0.121, "Molière": 0.111}, {"distance_Å": 3.25, "r²SCAN": 0.048, "LDA": -0.058, "PBE0": 0.081, "ωB97M-V": 0.103, "Hartree–Fock": 0.188, "MP2": 0.047, "CCSD(T)": 0.051, "ZBL": 0.234, "Kr–C": 0.054, "Molière": 0.047}, {"distance_Å": 3.5, "r²SCAN": 0.013, "LDA": -0.06, "PBE0": 0.04, "ωB97M-V": 0.064, "Hartree–Fock": 0.113, "MP2": 0.009, "CCSD(T)": 0.013, "ZBL": 0.136, "Kr–C": 0.024, "Molière": 0.02}], "closest_approach": {"about": "The turning point of a head-on collision with that energy in the centre-of-mass frame, by interpolating each method's energies.", "values": [{"energy_eV": 1, "distance_Å": {"r²SCAN": 2.341, "LDA": 2.219, "PBE0": 2.353, "ωB97M-V": 2.352, "Hartree–Fock": 2.486, "MP2": 2.335, "CCSD(T)": 2.346, "ZBL": 2.612, "Kr–C": 2.351, "Molière": 2.371}, "formulas'_errors_in_%_of_r²SCAN's_distance": {"ZBL": 11.6, "Kr–C": 0.5, "Molière": 1.3}, "of_the_methods_but_Hartree–Fock": {"spread_in_%_of_r²SCAN's_distance": 5.7, "against_ZBL": "all stop the atoms closer together"}}, {"energy_eV": 3, "distance_Å": {"r²SCAN": 2.021, "LDA": 1.912, "PBE0": 2.022, "ωB97M-V": 1.989, "Hartree–Fock": 2.097, "MP2": 2.017, "CCSD(T)": 2.012, "ZBL": 2.168, "Kr–C": 2.023, "Molière": 2.063}, "formulas'_errors_in_%_of_r²SCAN's_distance": {"ZBL": 7.3, "Kr–C": 0.1, "Molière": 2.0}, "of_the_methods_but_Hartree–Fock": {"spread_in_%_of_r²SCAN's_distance": 5.4, "against_ZBL": "all stop the atoms closer together"}}, {"energy_eV": 10, "distance_Å": {"r²SCAN": 1.66, "LDA": 1.61, "PBE0": 1.654, "ωB97M-V": 1.652, "Hartree–Fock": 1.731, "MP2": 1.652, "CCSD(T)": 1.657, "ZBL": 1.733, "Kr–C": 1.673, "Molière": 1.732}, "formulas'_errors_in_%_of_r²SCAN's_distance": {"ZBL": 4.4, "Kr–C": 0.8, "Molière": 4.3}, "of_the_methods_but_Hartree–Fock": {"spread_in_%_of_r²SCAN's_distance": 3.0, "against_ZBL": "all stop the atoms closer together"}}, {"energy_eV": 30, "distance_Å": {"r²SCAN": 1.363, "LDA": 1.34, "PBE0": 1.36, "ωB97M-V": 1.362, "Hartree–Fock": 1.4, "MP2": 1.359, "CCSD(T)": 1.365, "ZBL": 1.386, "Kr–C": 1.366, "Molière": 1.439}, "formulas'_errors_in_%_of_r²SCAN's_distance": {"ZBL": 1.7, "Kr–C": 0.3, "Molière": 5.6}, "of_the_methods_but_Hartree–Fock": {"spread_in_%_of_r²SCAN's_distance": 1.8, "against_ZBL": "all stop the atoms closer together"}}, {"energy_eV": 100, "distance_Å": {"r²SCAN": 1.052, "LDA": 1.043, "PBE0": 1.051, "ωB97M-V": 1.053, "Hartree–Fock": 1.066, "MP2": 1.051, "CCSD(T)": 1.054, "ZBL": 1.055, "Kr–C": 1.051, "Molière": 1.13}, "formulas'_errors_in_%_of_r²SCAN's_distance": {"ZBL": 0.2, "Kr–C": -0.1, "Molière": 7.4}, "of_the_methods_but_Hartree–Fock": {"spread_in_%_of_r²SCAN's_distance": 1.0, "against_ZBL": "all stop the atoms closer together"}}, {"energy_eV": 300, "distance_Å": {"r²SCAN": 0.807, "LDA": 0.803, "PBE0": 0.807, "ωB97M-V": 0.807, "Hartree–Fock": 0.811, "MP2": 0.807, "CCSD(T)": 0.808, "ZBL": 0.793, "Kr–C": 0.793, "Molière": 0.864}, "formulas'_errors_in_%_of_r²SCAN's_distance": {"ZBL": -1.7, "Kr–C": -1.7, "Molière": 7.0}, "of_the_methods_but_Hartree–Fock": {"spread_in_%_of_r²SCAN's_distance": 0.6, "against_ZBL": "all stop the atoms farther apart"}}, {"energy_eV": 1000, "distance_Å": {"r²SCAN": 0.557, "LDA": 0.556, "PBE0": 0.557, "ωB97M-V": 0.557, "Hartree–Fock": 0.558, "MP2": 0.557, "CCSD(T)": 0.557, "ZBL": 0.552, "Kr–C": 0.554, "Molière": 0.597}, "formulas'_errors_in_%_of_r²SCAN's_distance": {"ZBL": -0.9, "Kr–C": -0.6, "Molière": 7.2}, "of_the_methods_but_Hartree–Fock": {"spread_in_%_of_r²SCAN's_distance": 0.3, "against_ZBL": "all stop the atoms farther apart"}}, {"energy_eV": 3000, "distance_Å": {"r²SCAN": 0.3809, "LDA": 0.3803, "PBE0": 0.3808, "ωB97M-V": 0.3809, "Hartree–Fock": 0.3813, "MP2": 0.381, "CCSD(T)": 0.381, "ZBL": 0.3756, "Kr–C": 0.3768, "Molière": 0.3911}, "formulas'_errors_in_%_of_r²SCAN's_distance": {"ZBL": -1.4, "Kr–C": -1.1, "Molière": 2.7}, "of_the_methods_but_Hartree–Fock": {"spread_in_%_of_r²SCAN's_distance": 0.2, "against_ZBL": "all stop the atoms farther apart"}}]}, "momentum_transfer_cross_section": {"about": "The classical scattering integral of 1 − cos θ over the impact area, at that energy in the centre-of-mass frame, by our own quadrature. A calculated curve counts only where it's positive, so the pair's attraction is left out. The nuclear stopping is the energy that the moving atom loses to one at rest, integrated over the impact area, and so is that area times half its loss in a head-on collision. It's for the elements' mean masses, and leaves out electronic stopping.", "values": [{"energy_eV": 100, "area_Å²": {"r²SCAN": 4.09, "LDA": 4.02, "PBE0": 4.08, "ωB97M-V": 4.1, "Hartree–Fock": 4.24, "MP2": 4.08, "CCSD(T)": 4.11, "ZBL": 4.13, "Kr–C": 4.09, "Molière": 4.66}, "formulas'_errors_in_%_of_r²SCAN's_area": {"ZBL": 1.0, "Kr–C": 0.0, "Molière": 14.0}, "nuclear_stopping": {"Ar on Mo": {"energy_in_the_laboratory_eV": 142, "eV_Å²": {"r²SCAN": 241.0, "ZBL": 243.0}}, "Mo on Ar": {"energy_in_the_laboratory_eV": 340, "eV_Å²": {"r²SCAN": 578.0, "ZBL": 583.0}}}}, {"energy_eV": 300, "area_Å²": {"r²SCAN": 2.45, "LDA": 2.43, "PBE0": 2.45, "ωB97M-V": 2.46, "Hartree–Fock": 2.49, "MP2": 2.45, "CCSD(T)": 2.46, "ZBL": 2.41, "Kr–C": 2.41, "Molière": 2.84}, "formulas'_errors_in_%_of_r²SCAN's_area": {"ZBL": -1.7, "Kr–C": -1.7, "Molière": 15.7}, "nuclear_stopping": {"Ar on Mo": {"energy_in_the_laboratory_eV": 425, "eV_Å²": {"r²SCAN": 433.0, "ZBL": 425.0}}, "Mo on Ar": {"energy_in_the_laboratory_eV": 1021, "eV_Å²": {"r²SCAN": 1040.0, "ZBL": 1020.0}}}}, {"energy_eV": 1000, "area_Å²": {"r²SCAN": 1.26, "LDA": 1.25, "PBE0": 1.26, "ωB97M-V": 1.26, "Hartree–Fock": 1.26, "MP2": 1.26, "CCSD(T)": 1.26, "ZBL": 1.22, "Kr–C": 1.23, "Molière": 1.45}, "formulas'_errors_in_%_of_r²SCAN's_area": {"ZBL": -3.1, "Kr–C": -2.6, "Molière": 15.1}, "nuclear_stopping": {"Ar on Mo": {"energy_in_the_laboratory_eV": 1416, "eV_Å²": {"r²SCAN": 740.0, "ZBL": 717.0}}, "Mo on Ar": {"energy_in_the_laboratory_eV": 3402, "eV_Å²": {"r²SCAN": 1780.0, "ZBL": 1720.0}}}}, {"energy_eV": 3000, "area_Å²": {"r²SCAN": 0.606, "LDA": 0.603, "PBE0": 0.605, "ωB97M-V": 0.606, "Hartree–Fock": 0.607, "MP2": 0.606, "CCSD(T)": 0.606, "ZBL": 0.593, "Kr–C": 0.598, "Molière": 0.672}, "formulas'_errors_in_%_of_r²SCAN's_area": {"ZBL": -2.1, "Kr–C": -1.3, "Molière": 11.0}, "nuclear_stopping": {"Ar on Mo": {"energy_in_the_laboratory_eV": 4249, "eV_Å²": {"r²SCAN": 1070.0, "ZBL": 1050.0}}, "Mo on Ar": {"energy_in_the_laboratory_eV": 10206, "eV_Å²": {"r²SCAN": 2570.0, "ZBL": 2510.0}}}}]}, "electronic_states": {"about": "In r²SCAN. The screening is the energy as a share of the bare nuclei's repulsion. The spin is the excess of electrons with one spin over those with the other, or 2S. Where S² is well over S(S + 1), the determinant mixes several spin states, and its spin needn't be the true ground state's. Other methods' spins are given where their lowest configuration's differs. A dipole is positive if the second atom's end is. The next configuration's energy is over the lowest's, and is given only where one that was run lies within 1 eV. It has to differ in its numbers of σ, π, δ or φ electrons, or of doubly filled orbitals.", "values": [{"distance_Å": 0.25, "screening": 0.187, "electrons": "24 σ, 26 π, 10 δ", "spin": 4, "S²": 6.08, "highest_filled_level_eV": -5.1, "dipole_D": 0.27, "starts_tried": 27}, {"distance_Å": 0.3, "screening": 0.148, "electrons": "24 σ, 26 π, 10 δ", "spin": 6, "S²": 12.0, "highest_filled_level_eV": -4.28, "dipole_D": -0.28, "spin_in_other_methods": {"LDA": 4, "PBE0": 4, "ωB97M-V": 4}, "next_configuration_eV": 0.15, "starts_tried": 19}, {"distance_Å": 0.35, "screening": 0.121, "electrons": "26 σ, 26 π, 8 δ", "spin": 2, "S²": 2.05, "highest_filled_level_eV": -5.21, "dipole_D": -1.19, "next_configuration_eV": 0.82, "starts_tried": 21}, {"distance_Å": 0.4, "screening": 0.0963, "electrons": "26 σ, 26 π, 8 δ", "spin": 2, "S²": 2.02, "highest_filled_level_eV": -4.63, "dipole_D": -0.04, "next_configuration_eV": 0.97, "starts_tried": 16}, {"distance_Å": 0.45, "screening": 0.0773, "electrons": "26 σ, 26 π, 8 δ", "spin": 2, "S²": 2.04, "highest_filled_level_eV": -4.62, "dipole_D": -0.17, "next_configuration_eV": 0.92, "starts_tried": 16}, {"distance_Å": 0.5, "screening": 0.0632, "electrons": "26 σ, 26 π, 8 δ", "spin": 2, "S²": 2.01, "highest_filled_level_eV": -4.66, "dipole_D": -0.47, "next_configuration_eV": 0.59, "starts_tried": 16}, {"distance_Å": 0.6, "screening": 0.0441, "electrons": "24 σ, 28 π, 8 δ", "spin": 0, "S²": 0.0, "highest_filled_level_eV": -4.73, "dipole_D": 2.96, "spin_in_other_methods": {"Hartree–Fock": 2}, "next_configuration_eV": 0.18, "starts_tried": 10}, {"distance_Å": 0.7, "screening": 0.0317, "electrons": "24 σ, 28 π, 8 δ", "spin": 0, "S²": 0.0, "highest_filled_level_eV": -4.78, "dipole_D": 3.98, "next_configuration_eV": 0.76, "starts_tried": 8}, {"distance_Å": 0.8, "screening": 0.0228, "electrons": "25 σ, 27 π, 8 δ", "spin": 2, "S²": 2.01, "highest_filled_level_eV": -4.5, "dipole_D": 2.59, "next_configuration_eV": 0.58, "starts_tried": 15}, {"distance_Å": 0.9, "screening": 0.016, "electrons": "26 σ, 26 π, 8 δ", "spin": 2, "S²": 2.01, "highest_filled_level_eV": -4.86, "dipole_D": 1.96, "starts_tried": 19}, {"distance_Å": 1.0, "screening": 0.0114, "electrons": "26 σ, 26 π, 8 δ", "spin": 2, "S²": 2.01, "highest_filled_level_eV": -4.48, "dipole_D": 1.28, "starts_tried": 22}, {"distance_Å": 1.1, "screening": 0.00833, "electrons": "27 σ, 26 π, 7 δ", "spin": 4, "S²": 6.0, "highest_filled_level_eV": -4.67, "dipole_D": 0.45, "spin_in_other_methods": {"LDA": 2, "MP2": 0}, "next_configuration_eV": 0.4, "starts_tried": 17}, {"distance_Å": 1.2, "screening": 0.00615, "electrons": "27 σ, 26 π, 7 δ", "spin": 4, "S²": 6.01, "highest_filled_level_eV": -3.99, "dipole_D": 0.6, "spin_in_other_methods": {"LDA": 0, "ωB97M-V": 2, "MP2": 0, "CCSD(T)": 0}, "next_configuration_eV": 0.11, "starts_tried": 23}, {"distance_Å": 1.3, "screening": 0.00454, "electrons": "28 σ, 26 π, 6 δ", "spin": 4, "S²": 6.02, "highest_filled_level_eV": -4.41, "dipole_D": 0.68, "next_configuration_eV": 0.35, "starts_tried": 19}, {"distance_Å": 1.4, "screening": 0.00335, "electrons": "28 σ, 26 π, 6 δ", "spin": 4, "S²": 6.03, "highest_filled_level_eV": -4.23, "dipole_D": 0.52, "next_configuration_eV": 0.79, "starts_tried": 17}, {"distance_Å": 1.5, "screening": 0.00247, "electrons": "28 σ, 26 π, 6 δ", "spin": 4, "S²": 6.03, "highest_filled_level_eV": -4.0, "dipole_D": 0.28, "starts_tried": 17}, {"distance_Å": 1.6, "screening": 0.00183, "electrons": "28 σ, 26 π, 6 δ", "spin": 4, "S²": 6.03, "highest_filled_level_eV": -3.78, "dipole_D": 0.01, "starts_tried": 17}, {"distance_Å": 1.8, "screening": 0.00102, "electrons": "28 σ, 26 π, 6 δ", "spin": 4, "S²": 6.04, "highest_filled_level_eV": -3.45, "dipole_D": -0.5, "spin_in_other_methods": {"Hartree–Fock": 6}, "next_configuration_eV": 0.46, "starts_tried": 17}, {"distance_Å": 2.0, "screening": 0.000592, "electrons": "28 σ, 26 π, 6 δ", "spin": 6, "S²": 12.0, "highest_filled_level_eV": -2.94, "dipole_D": -4.06, "spin_in_other_methods": {"LDA": 4, "ωB97M-V": 4, "CCSD(T)": 4}, "next_configuration_eV": 0.21, "starts_tried": 18}, {"distance_Å": 2.2, "screening": 0.000324, "electrons": "28 σ, 26 π, 6 δ", "spin": 6, "S²": 12.0, "highest_filled_level_eV": -3.25, "dipole_D": -3.49, "next_configuration_eV": 0.74, "starts_tried": 17}, {"distance_Å": 2.4, "screening": 0.000182, "electrons": "28 σ, 26 π, 6 δ", "spin": 6, "S²": 12.0, "highest_filled_level_eV": -3.58, "dipole_D": -2.86, "starts_tried": 17}, {"distance_Å": 2.6, "screening": 0.000103, "electrons": "28 σ, 26 π, 6 δ", "spin": 6, "S²": 12.0, "highest_filled_level_eV": -3.89, "dipole_D": -2.25, "starts_tried": 18}, {"distance_Å": 2.8, "screening": 5.9e-05, "electrons": "28 σ, 26 π, 6 δ", "spin": 6, "S²": 12.0, "highest_filled_level_eV": -4.15, "dipole_D": -1.71, "starts_tried": 16}, {"distance_Å": 3.0, "screening": 3.29e-05, "electrons": "28 σ, 26 π, 6 δ", "spin": 6, "S²": 12.0, "highest_filled_level_eV": -4.36, "dipole_D": -1.26, "starts_tried": 16}, {"distance_Å": 3.25, "screening": 1.42e-05, "electrons": "28 σ, 26 π, 6 δ", "spin": 6, "S²": 12.0, "highest_filled_level_eV": -4.55, "dipole_D": -0.82, "starts_tried": 16}, {"distance_Å": 3.5, "screening": 4.19e-06, "electrons": "28 σ, 26 π, 6 δ", "spin": 6, "S²": 12.0, "highest_filled_level_eV": -4.67, "dipole_D": -0.51, "starts_tried": 17}]}, "convergence_with_the_basis": [{"distance_Å": 0.4, "r²SCAN_eV": {"double_zeta": 2636.1, "triple_zeta": 2620.4, "quadruple_zeta": 2618.2}, "triple_over_quadruple_in_%": 0.1}, {"distance_Å": 0.8, "r²SCAN_eV": {"double_zeta": 313.7, "triple_zeta": 309.7, "quadruple_zeta": 308.8}, "triple_over_quadruple_in_%": 0.3}, {"distance_Å": 1.4, "r²SCAN_eV": {"double_zeta": 26.86, "triple_zeta": 26.06, "quadruple_zeta": 25.96}, "triple_over_quadruple_in_%": 0.4}, {"distance_Å": 2.0, "r²SCAN_eV": {"double_zeta": 3.294, "triple_zeta": 3.223, "quadruple_zeta": 3.21}, "triple_over_quadruple_in_%": 0.4}], "against_VASP": {"about": "How close VASP's PAW files can come. These are other runs than those above: r²SCAN without spin and with Fermi smearing of 0.3 eV, for the pair and its atoms, so that both codes treat spin and occupations alike. The values are free energies. VASP had its PBE-made files, a cubic box of 11 Å and the stated cutoff. Its error is against PySCF with all electrons, and includes those of its frozen cores, its overlapping spheres, its cutoff and its box, and that of PySCF's basis. The box's reached 3.5% in tests with Cs, at 3 eV. VASP's error is given as a percentage only where the all-electron repulsion is over 3 eV. A null is a run that didn't converge or finish, as VASP's may not where its spheres overlap far.", "values": [{"distance_Å": 0.9, "all_electrons_eV": 190.0, "VASP_eV": {"Ar and Mo at 400 eV": 114.5, "Ar and Mo_pv at 400 eV": 156.5, "Ar_GW and Mo_sv_GW at 900 eV": 188.6}, "error_in_%": {"Ar and Mo at 400 eV": -39.7, "Ar and Mo_pv at 400 eV": -17.6, "Ar_GW and Mo_sv_GW at 900 eV": -0.7}}, {"distance_Å": 1.0, "all_electrons_eV": 120.4, "VASP_eV": {"Ar and Mo at 400 eV": 87.61, "Ar and Mo_pv at 400 eV": 110.5, "Ar_GW and Mo_sv_GW at 900 eV": 122.1}, "error_in_%": {"Ar and Mo at 400 eV": -27.2, "Ar and Mo_pv at 400 eV": -8.2, "Ar_GW and Mo_sv_GW at 900 eV": 1.4}}, {"distance_Å": 1.1, "all_electrons_eV": 78.77, "VASP_eV": {"Ar and Mo at 400 eV": 68.94, "Ar and Mo_pv at 400 eV": 79.66, "Ar_GW and Mo_sv_GW at 900 eV": 80.6}, "error_in_%": {"Ar and Mo at 400 eV": -12.5, "Ar and Mo_pv at 400 eV": 1.1, "Ar_GW and Mo_sv_GW at 900 eV": 2.3}}, {"distance_Å": 1.2, "all_electrons_eV": 51.8, "VASP_eV": {"Ar and Mo at 400 eV": 52.9, "Ar and Mo_pv at 400 eV": 56.58, "Ar_GW and Mo_sv_GW at 900 eV": 53.08}, "error_in_%": {"Ar and Mo at 400 eV": 2.1, "Ar and Mo_pv at 400 eV": 9.2, "Ar_GW and Mo_sv_GW at 900 eV": 2.5}}, {"distance_Å": 1.3, "all_electrons_eV": 34.38, "VASP_eV": {"Ar and Mo at 400 eV": 38.06, "Ar and Mo_pv at 400 eV": 37.72, "Ar_GW and Mo_sv_GW at 900 eV": 35.01}, "error_in_%": {"Ar and Mo at 400 eV": 10.7, "Ar and Mo_pv at 400 eV": 9.7, "Ar_GW and Mo_sv_GW at 900 eV": 1.8}}, {"distance_Å": 1.4, "all_electrons_eV": 22.86, "VASP_eV": {"Ar and Mo at 400 eV": 26.04, "Ar and Mo_pv at 400 eV": 24.31, "Ar_GW and Mo_sv_GW at 900 eV": 23.13}, "error_in_%": {"Ar and Mo at 400 eV": 13.9, "Ar and Mo_pv at 400 eV": 6.3, "Ar_GW and Mo_sv_GW at 900 eV": 1.2}}, {"distance_Å": 1.5, "all_electrons_eV": 15.1, "VASP_eV": {"Ar and Mo at 400 eV": 17.17, "Ar and Mo_pv at 400 eV": 15.48, "Ar_GW and Mo_sv_GW at 900 eV": 15.21}, "error_in_%": {"Ar and Mo at 400 eV": 13.7, "Ar and Mo_pv at 400 eV": 2.6, "Ar_GW and Mo_sv_GW at 900 eV": 0.8}}, {"distance_Å": 1.6, "all_electrons_eV": 9.817, "VASP_eV": {"Ar and Mo at 400 eV": 11.05, "Ar and Mo_pv at 400 eV": 9.838, "Ar_GW and Mo_sv_GW at 900 eV": 9.869}, "error_in_%": {"Ar and Mo at 400 eV": 12.5, "Ar and Mo_pv at 400 eV": 0.2, "Ar_GW and Mo_sv_GW at 900 eV": 0.5}}, {"distance_Å": 1.8, "all_electrons_eV": 3.863, "VASP_eV": {"Ar and Mo at 400 eV": 4.285, "Ar and Mo_pv at 400 eV": 3.864, "Ar_GW and Mo_sv_GW at 900 eV": 3.869}, "error_in_%": {"Ar and Mo at 400 eV": 10.9, "Ar and Mo_pv at 400 eV": 0.0, "Ar_GW and Mo_sv_GW at 900 eV": 0.2}}, {"distance_Å": 2.0, "all_electrons_eV": 1.298, "VASP_eV": {"Ar and Mo at 400 eV": 1.427, "Ar and Mo_pv at 400 eV": 1.324, "Ar_GW and Mo_sv_GW at 900 eV": 1.293}}, {"distance_Å": 2.2, "all_electrons_eV": 0.308, "VASP_eV": {"Ar and Mo at 400 eV": 0.333, "Ar and Mo_pv at 400 eV": 0.332, "Ar_GW and Mo_sv_GW at 900 eV": 0.302}}]}, "run_times": ["a free atom's levels in PySCF, in r²SCAN and then Hartree–Fock, to choose its frozen core, 2 runs (1 atoms): 3 to 10 s each on 16 vCPUs (AMD EPYC).", "all-electron runs of a free atom in PySCF: a search of its configurations in r²SCAN, and then LDA, PBE0, ωB97M-V, Hartree–Fock, MP2 and CCSD(T), 2 runs (1 atoms): 6 to 209 s each on 16 vCPUs (AMD EPYC, Intel Xeon).", "all-electron runs of the pair at each distance in PySCF: a search of its configurations in r²SCAN, and then LDA, PBE0, ωB97M-V, Hartree–Fock, MP2 and CCSD(T) (2 atoms): 2,915 s on 32 vCPUs (AMD EPYC).", "a search of the pair's configurations, in all-electron Hartree–Fock in PySCF (2 atoms): 1,189 s on 16 vCPUs (Intel Xeon).", "all-electron runs of a free atom in PySCF, from each high-spin filling of its s and d orbitals: r²SCAN, LDA, PBE0, ωB97M-V, Hartree–Fock, MP2 and CCSD(T) (1 atoms): 227 s on 16 vCPUs (AMD EPYC).", "all-electron r²SCAN single points without spin in PySCF, of the pair and its atoms (2 atoms): 74 s on 16 vCPUs (AMD EPYC)."]}